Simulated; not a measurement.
{"series": "A surface atom desorbs with its end groups (the surface: bare α-Al₂O₃(1-102); the earlier steps: 3 × HX on one Al; what leaves with it: X₃; the atom: Al)", "what_changes": "the halogen X", "about": "These values are gathered from the members' own records, and the series may have further members that aren't given here. A pair of members is compared in the methods that have both. The methods disagree on it if two put it in opposite orders, each by more than any stated margin, and it's otherwise too close to tell if one is within that margin. Signs are counted likewise. A percentage is null where the mean size is within the margin. Agreement between methods doesn't show that they're right.", "quantities": [{"quantity": "the largest rise on the whole way from the reactants to the products, any desorption included, in eV", "methods_and_checks": ["Plane-wave PAW DFT on slabs in VASP 6.6.1, with no zero-point terms. A learned potential proposed the structures, r²SCAN+rVV10 converged them, and any other method is a single point on those. This sort of step hasn't been checked against measurements. Where 17 saddles from the same search were set against experiments, mostly for small molecules on silicon and metals, r²SCAN+rVV10's energy from the gas was off by 0.38 eV on average (70% of their mean size), and too low in 16. These checks, and any counts of repeated searches, are from calculations in our DFT code, another code. The quickest 26 of 28 steps that were searched afresh in both codes had the same sort of outcome, though in one a search found only a part of the path. Their r²SCAN+rVV10 barriers and other energies differed by a mean 0.018 eV (under 2%), and by at most 0.05 eV but for two reaction energies (0.13 and 0.28 eV), whose searches probably found different products. The other 2 weren't compared. RPBE has no dispersion term, so can put a state that dispersion binds, as it does a large adsorbed molecule, far too high. The methods' agreement is therefore also counted without it."], "members": [{"member": "F", "note": "Its own record lists a doubt.", "r²SCAN+rVV10": 4.37, "HSE06-D3(BJ)": 4.24, "rev-vdW-DF2": 3.81, "RPBE": 2.78}, {"member": "Cl", "note": "Its own record lists a doubt.", "r²SCAN+rVV10": 2.98, "HSE06-D3(BJ)": 3.13, "rev-vdW-DF2": 2.71, "RPBE": 1.29}], "agreement": {"margin": 0.03, "all methods but RPBE": {"on_each_member's_sign": {"agree": 2, "disagree": 0}, "on_each_pair's_order": {"agree": 1, "disagree": 0}}, "all methods": {"on_each_member's_sign": {"agree": 2, "disagree": 0}, "on_each_pair's_order": {"agree": 1, "disagree": 0}}, "HSE06-D3(BJ) against r²SCAN+rVV10": {"on_each_member's_sign": {"agree": 2, "disagree": 0}, "on_each_pair's_order": {"agree": 1, "disagree": 0}, "mean_difference": 0.01, "mean_absolute_difference_as_percent_of_the_mean_size": 3.8, "mean_absolute_difference_in_changes_between_members_as_percent_of_their_mean_size": 20.1}, "rev-vdW-DF2 against r²SCAN+rVV10": {"on_each_member's_sign": {"agree": 2, "disagree": 0}, "on_each_pair's_order": {"agree": 1, "disagree": 0}, "mean_difference": -0.415, "mean_absolute_difference_as_percent_of_the_mean_size": 11.3, "mean_absolute_difference_in_changes_between_members_as_percent_of_their_mean_size": 20.9}, "RPBE against r²SCAN+rVV10": {"on_each_member's_sign": {"agree": 2, "disagree": 0}, "on_each_pair's_order": {"agree": 1, "disagree": 0}, "mean_difference": -1.64, "mean_absolute_difference_as_percent_of_the_mean_size": 44.6, "mean_absolute_difference_in_changes_between_members_as_percent_of_their_mean_size": 7.2}}}, {"quantity": "the reaction energy, in eV", "methods_and_checks": ["Plane-wave PAW DFT on slabs in VASP 6.6.1, with no zero-point terms. A learned potential proposed the structures, r²SCAN+rVV10 converged them, and any other method is a single point on those. This sort of step hasn't been checked against measurements. Where 17 saddles from the same search were set against experiments, mostly for small molecules on silicon and metals, r²SCAN+rVV10's energy from the gas was off by 0.38 eV on average (70% of their mean size), and too low in 16. These checks, and any counts of repeated searches, are from calculations in our DFT code, another code. The quickest 26 of 28 steps that were searched afresh in both codes had the same sort of outcome, though in one a search found only a part of the path. Their r²SCAN+rVV10 barriers and other energies differed by a mean 0.018 eV (under 2%), and by at most 0.05 eV but for two reaction energies (0.13 and 0.28 eV), whose searches probably found different products. The other 2 weren't compared. RPBE has no dispersion term, so can put a state that dispersion binds, as it does a large adsorbed molecule, far too high. The methods' agreement is therefore also counted without it."], "members": [{"member": "F", "note": "Its own record lists a doubt. ", "r²SCAN+rVV10": 4.09, "HSE06-D3(BJ)": 3.92, "rev-vdW-DF2": 3.59, "RPBE": 2.57}, {"member": "Cl", "note": "Its own record lists a doubt.", "r²SCAN+rVV10": 2.98, "HSE06-D3(BJ)": 3.13, "rev-vdW-DF2": 2.71, "RPBE": 1.29}], "agreement": {"margin": 0.03, "all methods but RPBE": {"on_each_member's_sign": {"agree": 2, "disagree": 0}, "on_each_pair's_order": {"agree": 1, "disagree": 0}}, "all methods": {"on_each_member's_sign": {"agree": 2, "disagree": 0}, "on_each_pair's_order": {"agree": 1, "disagree": 0}}, "HSE06-D3(BJ) against r²SCAN+rVV10": {"on_each_member's_sign": {"agree": 2, "disagree": 0}, "on_each_pair's_order": {"agree": 1, "disagree": 0}, "mean_difference": -0.01, "mean_absolute_difference_as_percent_of_the_mean_size": 4.5, "mean_absolute_difference_in_changes_between_members_as_percent_of_their_mean_size": 28.8}, "rev-vdW-DF2 against r²SCAN+rVV10": {"on_each_member's_sign": {"agree": 2, "disagree": 0}, "on_each_pair's_order": {"agree": 1, "disagree": 0}, "mean_difference": -0.385, "mean_absolute_difference_as_percent_of_the_mean_size": 10.9, "mean_absolute_difference_in_changes_between_members_as_percent_of_their_mean_size": 20.7}, "RPBE against r²SCAN+rVV10": {"on_each_member's_sign": {"agree": 2, "disagree": 0}, "on_each_pair's_order": {"agree": 1, "disagree": 0}, "mean_difference": -1.6, "mean_absolute_difference_as_percent_of_the_mean_size": 45.4, "mean_absolute_difference_in_changes_between_members_as_percent_of_their_mean_size": 15.3}}}]}